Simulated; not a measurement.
{"formula": "AlP", "space_group": "F-43m", "property": "the elastic constants, and the bulk, shear and Young's moduli", "method": {"name": "small strains, starting from the crystal as relaxed in SCAN", "program": "VASP 6.6.1", "run_in": "SCAN", "as_run": ["VASP strained the relaxed crystal, in SCAN."], "in_general": "The cell is strained slightly along each independent direction, its atoms are relaxed, and the elastic constants are read from the stresses, in the ground state's own method and magnetic order. The moduli are Hill's means for a dense polycrystal at 0 K. They say how a perfect crystal gives at first, and nothing of when it yields or breaks. Our DFT code, VASP or ABINIT gives the forces and stresses, and our own scripts fit the constants to them. Outside our DFT code they also relax the atoms, and they correct VASP's stress for its cutoff."}, "notes": ["VASP strained the relaxed crystal, in SCAN."], "structure": {"cell": {"a": 5.469}, "sites": [["Al", "4a", 0, 0, 0], ["P", "4c", 0.25, 0.25, 0.25]], "relaxed_in": "SCAN", "starting_structure": "a measured one from the Crystallography Open Database"}, "values": {"bulk_modulus_in_GPa": 91, "shear_modulus_in_GPa": 52, "Young's_modulus_in_GPa": 132}, "notes_on_the_results": {"notes": ["Elastic constants in GPa (atoms relaxed under strains of about 1%): C₁₁ = 139, C₁₂ = 67.5, C₄₄ = 67.7.", "A polycrystal, by Hill's mean: bulk modulus 91.3 GPa, shear modulus 52.3 GPa, Young's modulus 132 GPa, Poisson's ratio 0.26."]}, "run_times": {"this_calculation": ["The learned potential PET-OMat, finite-difference Hessian to precondition DFT's relaxation, 2 runs (2 atoms): 8 to 9 s each on 4 vCPUs (AMD EPYC).", "VASP, SCAN relaxation in a fixed cell for the elastic constants, 2 runs (2 atoms, 432 k-points, 3 steps): 70 to 71 s each on 4 vCPUs (AMD EPYC).", "Together these used 11 vCPU-minutes."]}}